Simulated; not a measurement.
{"formula": "Ca2CdSbP", "space_group": "Cmc2_1", "property": "relaxed structure and formation energy", "method": {"name": "r²SCAN+rVV10", "program": "dft", "known_error": "On compounds with a large volume per atom in our tests, it missed measured formation enthalpies by 0.06 eV per atom and volumes by 1.7% on average. Its competing phases and elements may have used any of our builds. Put on one zero, their energies agreed within 0.13 meV per atom in nine of ten, but about one magnetic run in fifty ended in another state."}, "notes": ["A learned potential took the relaxation's first steps, and DFT finished it. No distortion of lower symmetry was looked for, except any that an order of spins or orbitals brings, so the crystal may be unstable against one.", "The values with spin–orbit coupling rest on a further run, with no atom moved. All the others leave it out.", "The hull is built from a list of measured and predicted phases of these elements, in the same method. Most of those were relaxed by a learned potential and then loosely by DFT, which in a few left the potential's cell as it was.", "A label such as Ca1 counts that element's sites, in the structure's order.", "Our list of phases has no other structure of this formula, so none was compared.", "Without spin–orbit coupling, a narrow gap in r²SCAN+rVV10 of a compound of Sb, Te, Hg or Tl can be too wide as well as too narrow."], "values": {"formation_energy_eV_per_atom": -1.009, "energy_above_hull_meV_per_atom": 16, "cohesive_energy_eV_per_atom": 3.43, "band_gap_eV": 0.72, "gap_is_direct": false, "least_direct_gap_eV": 0.94, "density_g_per_cm3": 4.42, "volume_Å3_per_atom": 25.94, "magnetic_order": "none", "formation_energy_with_spin_orbit_eV_per_atom": -1.009, "band_gap_with_spin_orbit_eV": 0.64, "least_direct_gap_with_spin_orbit_eV": 0.86, "dimensions_of_bonding": 3, "is_polar": true, "nearest_neighbours_Å": {"Cd–P": 2.66, "Cd–Sb": 2.78, "Ca–P": 2.98}, "neighbours": {"Ca1": "4 P (2 at 2.98 and 2 at 3.00 Å), 1 Sb at 3.10 Å and 2 Cd at 3.18 Å [CaP₄, all to one side, with angles of 84, 94 and 163°]", "Ca2": "2 P at 3.10 Å, 4 Sb (2 at 3.16, 1 at 3.44 and 1 at 3.45 Å) and 1 Ca at 3.47 Å", "Cd": "2 P at 2.66 and 2.81 Å, 2 Sb at 2.78 Å and 2 Ca at 3.18 Å", "Sb": "2 Cd at 2.78 Å (104° apart) and 5 Ca at 3.10 to 3.45 Å [1 more Ca at 4.02 Å]", "P": "2 Cd at 2.66 and 2.81 Å and 6 Ca (2 at 2.98, 2 at 3.00 and 2 at 3.10 Å)"}, "lowest_mixture_of_other_formulas": [{"formula": "Ca2CdP2", "space_group": "Cmc2_1", "share_of_atoms": 0.5, "formation_energy_eV_per_atom": -1.091, "structure_is_from": "the Materials Project"}, {"formula": "Ca2CdSb2", "space_group": "Pnma", "share_of_atoms": 0.5, "formation_energy_eV_per_atom": -0.96, "structure_is_from": "the Materials Project"}], "energy_above_that_mixture_meV_per_atom": 16}, "structure": {"cell": {"a": 4.376, "b": 17.193, "c": 6.897}, "sites": [["Ca", "4a", 0, 0.0216, 0], ["Ca", "4a", 0, 0.1859, 0.2925], ["Cd", "4a", 0, 0.403, 0.1575], ["Sb", "4a", 0, 0.1811, 0.7917], ["P", "4a", 0, 0.4416, 0.7837]], "relaxed_in": "r²SCAN+rVV10", "before_relaxation": {"source": "a calculated one, made by putting other elements into a structure from the Materials Project or the Crystallography Open Database and relaxing it with the learned potential PET-OMat", "space_group": "Cmc2_1", "cell": {"a": 4.428, "b": 17.367, "c": 6.945}, "sites": [["Ca", "4a", 0, 0.0218, 0], ["Ca", "4a", 0, 0.1854, 0.2956], ["Cd", "4a", 0, 0.4034, 0.1592], ["Sb", "4a", 0, 0.1818, 0.793], ["P", "4a", 0, 0.4415, 0.7836]]}}, "notes_on_the_results": {"notes": ["Through its 4 P, Ca1 shares edges with 6 Ca, and corners with 8 Ca (Ca–P–Ca 133 to 147°). Through its 2 P, Ca2 shares edges with 2 Ca, and corners with 6 Ca (Ca–P–Ca 90 to 147°). That count leaves out Cd and Sb.", "The formation energy is relative to fcc Ca, hcp Cd, rhombohedral Sb and black P (measured enthalpies usually start from red P or else from white P, which lies higher).", "No moments survive from a start with parallel spins.", "The band gap is indirect, from Γ to the zone-boundary point k = (0, 1, 0). The least direct gap lies at Γ. Here k is in the reciprocal axes of the conventional cell."]}, "run_times": {"relaxation_and_ground_state": ["The learned potential PET-MAD, first guess at the structure, which DFT may not use (10 atoms): 16 s on 4 vCPUs (AMD EPYC).", "r²SCAN+rVV10 single point, 4 runs (10 atoms): from 6 s (48 k-points) to 42 s (162 k-points) on 4 vCPUs, summing to 2.0 min.", "r²SCAN+rVV10 relaxation (10 atoms, 120 k-points, 5 steps): 38 s on 4 vCPUs (Intel Xeon 6975P-C).", "r²SCAN+rVV10 single point with band energies, 2 runs (10 atoms, 120 k-points): 29 s (bands at 8 k-points) and 55 s (bands at 99 k-points) on 4 vCPUs (Intel Xeon).", "r²SCAN+rVV10+SOC single point with band energies (10 atoms, 48 k-points, bands at 10 k-points): 53 s on 4 vCPUs (Intel Xeon 6975P-C).", "Together these used 21 vCPU-minutes."]}}